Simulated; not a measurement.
{"formula": "Nd2NiMnO6", "space_group": "P2_1/c", "property": "band gap and magnetic moments under pressure", "method": {"name": "r²SCAN+U (U = 2.4 eV on Ni and 1.7 eV on Mn), from cells of slightly less and more volume with the shape and atoms relaxed, at 0 K", "program": "our DFT code", "known_error": "In our tests of r²SCAN on nine mostly stiff crystals without moments, the gap's dE/d ln V was on average 1.0 eV from the measured one and its dE/dP 7 meV per GPa, though a soft crystal's error per GPa can be many times that, and those tests say nothing of a magnet's slopes; none of those tests used our PAW files with 4f in the core."}, "notes": ["With 4f held in the core, the band edges are those of the other electrons, and the real crystal may have a 4f level between them.", "The remaining notes are on the crystal's structure and ground state.", "Nd is calculated as trivalent, with its 4f electrons held in the core, so their moment and levels are left out. Its PAW file is pslibrary's, regenerated with an added f projector that was set by agreement with VASP.", "In our tests on oxides, the gap in r²SCAN with a U missed measured ones by 0.5 eV on average, and was about as often too wide as too narrow.", "r²SCAN+U can choose the wrong magnetic order, or give one to a crystal that really has none."], "caution": "Some of these results are doubtful; see the notes after them.", "values": {"gap_slope_with_pressure_meV_per_GPa": 8.8, "gap_slope_with_log_volume_eV": -1.54, "least_direct_gap_slope_with_log_volume_eV": null, "log_moment_slope_with_log_volume": 0.24, "hydrostatic_bulk_modulus_GPa": 174}, "structure": {"cell": {"a": 5.414, "b": 5.501, "c": 9.401, "beta": 125.2}, "sites": [["Nd", "4e", 0.2392, 0.0467, 0.7495], ["Ni", "2a", 0, 0, 0], ["Mn", "2d", 0.5, 0, 0.5], ["O", "4e", 0.1792, 0.2037, 0.4586], ["O", "4e", 0.2549, 0.7202, 0.457], ["O", "4e", 0.3373, 0.0168, 0.2586]], "relaxed_in": "r²SCAN+U (U = 2.4 eV on Ni and 1.7 eV on Mn)", "starting_structure": "a calculated one from the Materials Project"}, "ground_state": {"method": "r²SCAN+U", "program": "our DFT code", "energy_above_hull_meV_per_atom": 0, "band_gap_eV": 1.94, "magnetic_order_without_4f_moments": "ferromagnetic"}, "notes_on_the_results": {"notes": ["With 2% less and more volume (steps of 0.02 in ln V), and the shape and atoms relaxed, in the same magnetic order, the pressure changes by +3.63 and −3.33 GPa, which is a bulk modulus of 174 GPa. Each 1% of volume changes a by 0.21%, b by 0.49% and c by 0.26%, and the angles too.", "The r²SCAN+U gap changes by +30 meV when squeezed and by −32 meV when stretched, so dE/d ln V is −1.54 eV and dE/dP is 8.8 meV per GPa.", "The least direct gap changes by +64 meV when squeezed and by −80 meV when stretched. Those make no single slope. The squeezed side alone gives a dE/d ln V of −3.21 eV and the stretched side −4.02, and neither counts as a result.", "The integral of the spin density's size, which is 0.54 μB per atom, changes by −0.45% when squeezed and by +0.49% when stretched, so d ln m/d ln V is 0.24. The net moment doesn't change."]}, "run_times": {"this_property": ["Our DFT code, r²SCAN+U relaxation in a fixed cell, 7 runs (20 atoms, 200 k-points, spin-polarised): from 34 s (2 steps) to 69 s (4 steps) on 16 vCPUs (AMD EPYC), summing to 5.8 min.", "Our DFT code, r²SCAN+U single point with band energies, 3 runs (20 atoms, 200 k-points, spin-polarised): from 23 s to 31 s (both of those: bands at 69 k-points) on 16 vCPUs (AMD EPYC), summing to 81 s.", "Together these used 1.9 vCPU-hours."]}}